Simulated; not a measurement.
{"material": "amorphous Hf₃₁Ta₂₆Sr₂₃Si₂₀ oxide", "family": "amorphous high-κ oxides", "design": {"base": "Ta", "second": "Sr", "second_percent": 23, "third": "Si", "third_percent": 20, "fourth": "Hf", "fourth_percent": 31, "nitrogen": 0}, "nominal_atomic_percent": {"Hf": 10.69, "O": 65.52, "Si": 6.9, "Sr": 7.93, "Ta": 8.97}, "method": "One cell of this glass, which learned potentials quenched from the melt and DFT then relaxed. One cell's values scatter about the glass's. Springs kept the hot anions from pairing. So fast a quench leaves more disorder than a real glass has, and the composition may really crystallise or unmix. VASP then calculated the cells in r²SCAN+rVV10 at one k-point, without spin. A cell counts as relaxed if no force is over 0.15 eV/Å. A learned potential proposes how the ions follow a strain or a field, and directions in which it slides are pinned. That can leave one cell's modulus a fifth too high. The moduli are Voigt's averages, an upper bound. Neighbours are counted within 1.32 times the cation's usual distance to its three nearest anions, and their means are over the cations. The mean bond length averages each kind of bond's median. The formation energy is from the elements' crystals and molecules, whose runs had their own cutoff and k-meshes, with no correction. The electrons' responses are plain r²SCAN's. The spectrum is of independent electrons on a finer mesh, with the empty bands raised by HSE06's shift. Tauc's line is fitted where α is 30,000 to 200,000 per cm, and no gap is given where it ends well below the cells' lowest transitions. The index is at 633 nm, from ε∞ in a finite field, with that spectrum's dispersion.", "check_against_measurements": {"summary": "Against measurements on dense films and bulk glasses of oxides and oxynitrides, this method's mean error, and its root-mean-square error in a change, were: density 1% low and 5% (45 cases); Young's modulus 18% low and 21% (29 cases); index 1% high and 3% (34 cases); dielectric constant κ 3% low and 37% (76 cases); Tauc gap 13% low and 23% (31 cases, and 1 with no value). Over amorphous materials of all sorts, they were 1% high and 2% for 50 bond lengths, and 1% high and 13% for 53 coordination numbers. No formation energy or thermal conductivity was compared.", "properties": {"density": {"bar": "met", "least_change_taken_as_resolved": "12%"}, "Young's modulus": {"bar": "missed, with an error in a change of 21% (23% among films), against a bar of 11% and 64% for predicting no change", "least_change_taken_as_resolved": "26%"}, "refractive index": {"bar": "missed, with an error in a change of 4.1% among films, against a bar of 3.5% and 19% for predicting no change", "least_change_taken_as_resolved": "7%"}, "dielectric constant κ": {"bar": "missed, with an error in a change of 37% (45% among films), against a bar of 15% and 90% for predicting no change", "least_change_taken_as_resolved": "57%"}, "Tauc gap": {"bar": "missed, with an error in a change of 23%, against a bar of 9% and 39% for predicting no change", "least_change_taken_as_resolved": "26%"}, "mean bond length": {"bar": "missed, with an error in a change of 2.7% among films, against a bar of 2% and 22% for predicting no change", "least_change_taken_as_resolved": "4%"}, "mean coordination number": {"bar": "missed, with an error in a change of 13% (15% among films), against a bar of 10% and 69% for predicting no change", "least_change_taken_as_resolved": "17%"}}}, "atoms_in_the_cell": {"Hf": 11, "O": 64, "Si": 7, "Sr": 8, "Ta": 8}, "density_g_per_cm3": 6.553, "youngs_modulus_gpa": 89.165, "mean_coordination": 5.853, "mean_bond_length_angstrom": 2.16, "formation_energy_ev_per_atom": -3.358, "bulk_modulus_gpa": 78.692, "shear_modulus_gpa": 34.002, "failures": [], "structure_from_the_learned_potential": {"cubic_cell_side_angstrom": 11.107, "positions_angstrom": {"Hf": [[9.152, 2.725, 10.349], [8.725, 0.584, 8.15], [8.859, 7.839, 2.994], [3.264, 5.193, 3.738], [8.325, 5.182, 1.039], [5.813, 3.421, 1.738], [9.723, 2.568, 2.479], [5.195, 8.137, 2.818], [0.658, 0.127, 4.072], [0.964, 8.459, 1.522], [7.183, 5.641, 4.645]], "O": [[2.199, 8.777, 10.873], [1.523, 5.377, 2.736], [1.288, 3.596, 7.985], [0.961, 1.107, 5.981], [5.04, 10.302, 2.607], [8.661, 7.09, 1.121], [4.256, 7.537, 7.146], [8.064, 3.066, 1.116], [2.841, 8.949, 2.396], [8.974, 0.635, 1.977], [4.576, 1.948, 8.653], [8.117, 10.146, 6.663], [0.481, 10.568, 2.104], [6.52, 0.159, 0.439], [0.359, 1.988, 3.294], [0.572, 6.633, 0.64], [8.673, 8.306, 8.674], [5.715, 7.874, 0.83], [4.611, 4.856, 8.248], [1.85, 9.367, 8.426], [4.12, 3.522, 2.86], [6.864, 7.351, 3.537], [8.713, 2.793, 4.116], [2.741, 6.782, 5.026], [4.485, 0.163, 6.633], [7.716, 9.401, 2.145], [9.86, 0.052, 4.64], [5.068, 5.791, 5.151], [6.232, 1.758, 2.695], [9.86, 2.157, 8.652], [3.214, 2.391, 6.372], [7.286, 2.306, 9.556], [6.321, 5.233, 0.325], [8.353, 1.679, 6.502], [10.272, 4.56, 1.781], [0.999, 0.274, 10.494], [1.144, 9.746, 5.523], [10.593, 2.032, 0.584], [4.82, 8.489, 4.848], [5.882, 7.087, 9.487], [3.937, 6.118, 10.708], [2.763, 0.366, 3.397], [1.898, 4.289, 5.098], [3.163, 0.01, 0.813], [9.052, 6.155, 4.094], [10.416, 3.452, 5.97], [2.369, 0.668, 8.228], [5.001, 2.456, 0.125], [7.0, 4.722, 2.822], [10.555, 9.185, 0.221], [4.217, 6.469, 2.599], [9.13, 0.215, 10.304], [7.196, 10.989, 4.286], [10.487, 7.333, 6.888], [4.453, 10.586, 9.659], [6.896, 11.004, 8.859], [8.846, 8.842, 4.851], [1.457, 4.086, 0.436], [10.428, 10.526, 7.764], [10.891, 7.992, 3.032], [2.145, 6.195, 8.716], [7.797, 4.222, 6.067], [8.905, 4.718, 10.251], [7.478, 6.889, 6.505]], "Si": [[4.208, 7.177, 5.546], [5.457, 6.583, 11.023], [3.701, 1.284, 7.446], [8.853, 3.009, 5.717], [0.709, 5.168, 1.335], [8.497, 10.445, 5.068], [3.426, 10.461, 2.276]], "Sr": [[4.783, 1.305, 4.569], [5.716, 9.477, 7.351], [7.112, 4.981, 8.373], [0.223, 7.514, 9.333], [0.309, 6.312, 4.89], [7.647, 9.018, 10.734], [2.895, 3.701, 9.675], [2.155, 2.152, 1.635]], "Ta": [[3.931, 6.45, 8.724], [7.145, 0.089, 2.256], [2.611, 10.358, 10.048], [1.048, 10.583, 7.163], [5.802, 1.116, 9.97], [8.839, 8.116, 6.858], [10.539, 11.099, 0.426], [1.21, 3.054, 6.302]]}}, "structure_relaxed_by_dft": {"cubic_cell_side_angstrom": 11.056, "positions_angstrom": {"Hf": [[9.144, 2.716, 10.279], [8.698, 0.563, 8.12], [8.825, 7.802, 2.979], [3.262, 5.176, 3.721], [8.297, 5.166, 1.024], [5.785, 3.43, 1.713], [9.687, 2.561, 2.471], [5.178, 8.111, 2.805], [0.67, 0.119, 4.068], [0.978, 8.421, 1.513], [7.155, 5.611, 4.622]], "O": [[2.203, 8.711, 10.831], [1.527, 5.368, 2.713], [1.253, 3.575, 7.941], [0.953, 1.079, 5.975], [5.043, 10.275, 2.59], [8.625, 7.073, 1.1], [4.199, 7.509, 7.122], [8.044, 3.055, 1.093], [2.858, 8.909, 2.398], [8.954, 0.622, 1.966], [4.577, 1.944, 8.583], [8.072, 10.094, 6.646], [0.506, 10.526, 2.101], [6.499, 0.171, 0.432], [0.369, 1.998, 3.312], [0.546, 6.611, 0.63], [8.617, 8.256, 8.638], [5.7, 7.864, 0.823], [4.547, 4.83, 8.208], [1.867, 9.288, 8.39], [4.111, 3.497, 2.863], [6.842, 7.322, 3.535], [8.631, 2.776, 4.085], [2.723, 6.782, 4.973], [4.451, 0.129, 6.589], [7.688, 9.356, 2.147], [9.819, 0.064, 4.621], [5.036, 5.762, 5.132], [6.215, 1.772, 2.667], [9.849, 2.138, 8.584], [3.19, 2.368, 6.331], [7.27, 2.312, 9.483], [6.294, 5.216, 0.294], [8.294, 1.636, 6.459], [10.228, 4.546, 1.784], [0.991, 0.258, 10.441], [1.157, 9.672, 5.472], [10.574, 2.031, 0.591], [4.816, 8.464, 4.833], [5.82, 7.078, 9.429], [3.892, 6.094, 10.685], [2.772, 0.376, 3.406], [1.897, 4.283, 5.071], [3.147, 0.029, 0.814], [9.023, 6.112, 4.078], [10.344, 3.425, 5.931], [2.361, 0.647, 8.21], [4.968, 2.46, 0.107], [6.975, 4.719, 2.786], [10.501, 9.142, 0.232], [4.23, 6.427, 2.559], [9.086, 0.248, 10.258], [7.149, 10.959, 4.275], [10.44, 7.278, 6.864], [4.449, 10.553, 9.629], [6.874, 10.936, 8.823], [8.805, 8.811, 4.827], [1.446, 4.068, 0.42], [10.381, 10.427, 7.732], [10.855, 7.971, 3.029], [2.078, 6.132, 8.697], [7.727, 4.183, 6.053], [8.892, 4.713, 10.188], [7.422, 6.856, 6.465]], "Si": [[4.182, 7.157, 5.526], [5.417, 6.57, 10.971], [3.682, 1.261, 7.405], [8.785, 2.977, 5.688], [0.704, 5.152, 1.322], [8.452, 10.417, 5.059], [3.426, 10.429, 2.276]], "Sr": [[4.797, 1.33, 4.562], [5.689, 9.401, 7.342], [7.034, 4.932, 8.348], [0.155, 7.451, 9.305], [0.323, 6.296, 4.871], [7.608, 8.99, 10.682], [2.865, 3.65, 9.614], [2.159, 2.173, 1.661]], "Ta": [[3.858, 6.424, 8.7], [7.105, 0.095, 2.25], [2.601, 10.306, 10.007], [1.06, 10.495, 7.127], [5.789, 1.117, 9.911], [8.797, 8.074, 6.816], [10.482, 0.001, 0.455], [1.191, 3.036, 6.257]]}}, "run_times": ["melt and quench on the learned potential PET-MAD-S 1.6 (with VASP's single points, to correct its pressure), 6 runs (98 to 102 atoms): 6,413 to 8,268 s each on 4 vCPUs (AMD EPYC).", "r²SCAN+rVV10 relaxation in VASP, 6 runs (98 to 102 atoms): 409 to 2,184 s each on 16 vCPUs (AMD EPYC, Intel Xeon).", "r²SCAN response to a field in VASP, 4 runs (98 to 102 atoms): 995 to 2,995 s each on 16 vCPUs (AMD EPYC, Intel Xeon).", "r²SCAN+rVV10 force constants in VASP, 4 runs (98 to 102 atoms): 769 to 1,602 s each on 16 vCPUs (AMD EPYC).", "r²SCAN+rVV10 elastic constants in VASP, 5 runs (98 to 102 atoms): 1,031 to 1,876 s each on 16 vCPUs (AMD EPYC).", "HSE06 levels in VASP, 4 runs (98 to 102 atoms): 220 to 429 s each on 16 vCPUs (AMD EPYC).", "r²SCAN optical spectrum in VASP, 4 runs (98 to 102 atoms): 550 to 794 s each on 16 vCPUs (AMD EPYC, Intel Xeon).", "r²SCAN response to a field in VASP (again, by damped steps, as the Born charges had missed their sum rule) (102 atoms): 1,980 s on 16 vCPUs (Intel Xeon).", "r²SCAN+rVV10 elastic constants in VASP, with no result: 1,473 s on 16 vCPUs (Intel Xeon)."]}